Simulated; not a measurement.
{"material": "Y on ZnO(000-1)", "family": "contacts to zinc oxide and gallium oxide", "design": {"semiconductor": "ZnO", "face": "(000-1)", "contact": "Y"}, "method": "Our DFT code. The contact is strained by up to 7% to fit the semiconductor's face, in up to eight orientations. For each, the learned potential PET-MAD searches where the two crystals end and how their outer atoms lie. Cells are ranked by its interface energy plus its energy for straining 1 nm of the contact. The lowest four, of those within 0.4 J/m² of the lowest, are relaxed in r²SCAN with PAW at 480 eV. Each alternates semiconductor and contact, with no vacuum and two interfaces, which are searched separately. Unless the face is polar, its barrier is the mean of the two. The electrostatic potential in the semiconductor's middle places the bulk's HSE06 band edges against r²SCAN's Fermi level, and the result is the mean over the cells. A cell's k-mesh is shifted to leave out the zone's centre and its other high-symmetry points, so that r²SCAN's narrow gap holds the Fermi level back less. VASP supplied the edges' small steps from the k-mesh to the true extrema, and the valence edge's rise by spin–orbit coupling.", "check_against_measurements": {"summary": "This method failed its comparison with measurements on such contacts. Against published electron barriers of 28 contacts on ZnO and β-Ga₂O₃, it was 0.57 eV off (root mean square), and 0.28 eV too low on average. The difference between two contacts was 0.75 eV off, which is worse than the 0.25 eV of predicting none, as it makes barriers vary with the metal far more than measured ones do. Compounds and interface energies are unchecked. That comparison came before the search was made to favour stoichiometric faces, and a rerun of most of its cases was still worse than predicting none. The calculated gaps of ZnO and β-Ga₂O₃ are only 2.50 and 4.19 eV, against a measured 3.35 (as quoted in Allen's thesis, University of Canterbury, 2008) and 4.88 (as quoted by Mock et al., Physical Review B 96, 245205, 2017), so hole barriers are probably too low. So these values are this method's, and aren't known to be a real contact's.", "properties": {}}, "no_result": "1 of its 1 cells gave no result, as their electrons didn't reach self-consistency, their distances or energies were impossible, or their runs were lost.", "run_times": ["structure search with the learned potential PET-MAD (95 atoms): 318 s on 16 vCPUs (Intel Xeon).", "r²SCAN relaxation in our DFT code (95 atoms): 53 s on 16 vCPUs (AMD EPYC).", "r²SCAN single point in our DFT code (95 atoms): 345 s on 16 vCPUs (AMD EPYC)."]}